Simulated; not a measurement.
{"formula": "CuAl2O4", "space_group": "Fd-3m", "property": "relaxed structure and ground state", "method": {"name": "PBE0", "program": "dft", "in_general": "The crystal is relaxed with density functional theory in a plane-wave PAW code, using PBE0, a hybrid functional with a quarter of exact exchange, with spin. DFT starts from a learned potential's guess (PET-MAD or PET-OMat) where that lies near the starting structure, and from the starting structure too where the guess goes far. A few collinear magnetic orders are tried wherever a moment survives, and the relaxation keeps the starting symmetry unless such an order lowers it. All this is at 0 K, for perfectly ordered crystals, without zero-point energy, spin–orbit coupling, a Hubbard U or long-range dispersion forces. Here r²SCAN relaxes each crystal first and searches its magnetic orders. PBE0 then relaxes it again on a coarser k-mesh, and its energy is corrected to the usual mesh by the change that r²SCAN shows between the two. In HSE06, where we tested it, that leaves an error of about 2 meV per atom in an insulator, and up to 20 in a metal. Where both functionals give a crystal no moments and a gap of over 0.15 eV, and r²SCAN shows that the coarser mesh displaces its structure, that is corrected in the same way.", "caveats": ["It is calculated as a normal spinel, with all the Cu on the tetrahedral sites. Real samples are partly inverted."]}, "structure": {"origin_choice": 2, "cell": {"a": 8.08}, "sites": [["Cu", "8a", 0.125, 0.125, 0.125], ["Al", "16d", 0.5, 0.5, 0.5], ["O", "32e", 0.2643, 0.2643, 0.2643]], "relaxed_in": "PBE0", "starting_structure": "a calculated one from the Materials Project", "before_relaxation": {"space_group": "Fd-3m", "origin_choice": 2, "cell": {"a": 8.062}, "sites": [["Cu", "8a", 0.125, 0.125, 0.125], ["Al", "16d", 0.5, 0.5, 0.5], ["O", "32e", 0.2645, 0.2645, 0.2645]]}}, "values": {"volume_Å3_per_atom": 9.42, "density_g_per_cm3": 4.57, "formation_energy_eV_per_atom": -2.436, "band_gap_eV": 3.63, "least_direct_gap_eV": 3.65, "magnetic_order": "antiferromagnetic", "net_spin_moment_μB_per_formula_unit": 0.0, "largest_atomic_spin_moment_μB": 0.78}, "notes_on_the_results": {"notes": ["Relaxed CuAl₂O₄: space group Fd-3m, 14 atoms in the primitive cell, 9.42 Å³ per atom, 4.57 g/cm³", "Neighbours: Cu has 4 O at 1.95 Å [CuO₄ tetrahedron]. Al has 6 O at 1.91 Å [AlO₆ octahedron, angles 83 to 97°]. O has 3 Al at 1.91 Å and 1 Cu at 1.95 Å. The shortest Al–Al distance is 2.86 Å, Cu–Al 3.35 Å and Cu–Cu 3.50 Å.", "Formation energy: −2.436 eV per atom, from fcc Cu (space group Fm-3m), fcc Al (space group Fm-3m) and O₂ molecules.", "Magnetism: antiferromagnetic, with no net moment. Spins are opposed in 1/4 of the Cu–Cu pairs at 3.50 Å. The spins form (111) layers 1.2 to 3.5 Å apart, two up and two down. The moments within atomic spheres, whose radii are about 0.4 of each atom's shortest bond and so grow with it, are Cu ±0.78; O ±0.08 and 0.00 μB. r²SCAN searched the magnetic orders from 20 collinear starts, and its best with opposed spins was then relaxed in PBE0, as were parallel spins. In PBE0 it lies 3.5 meV per Cu below them.", "This order strains the crystal by up to 1.5% and shifts atoms by up to 0.04 Å, which is averaged out in the structure above. Before that averaging, Cu has 4 O (1 at 1.86 and 3 at 1.98 Å).", "r²SCAN had relaxed the crystal to 9.42 Å³ per atom.", "Band gap (PBE0): 3.63 eV, indirect. The least direct gap is 3.65 eV. That is in the zone of the magnetic cell, which is twice as large as the crystal's primitive cell and folds its bands. On this structure r²SCAN's gap is 0.22 eV, and its least direct gap is 0.24 eV."]}, "run_times": {"this_calculation": ["r²SCAN single point, 3 runs (14 atoms, spin-polarised): from 8 s to 27 s (both of those: 5×5×5 k-mesh, light settings) on 4 vCPUs (AMD EPYC), summing to 45 s.", "r²SCAN relaxation, 5 runs (spin-polarised): from 8 s (14 atoms, 7×7×7 k-mesh, 5 steps) to 16 s (28 atoms, 196 k-points, 6 steps) on 16 vCPUs (AMD EPYC), summing to 62 s.", "r²SCAN single point, 18 runs: from 3 s (14 atoms, 5×5×5 k-mesh, light settings) to 26 s (14 atoms, 7×7×7 k-mesh, spin-polarised) on 4 vCPUs, summing to 4.3 min.", "r²SCAN single point, 11 runs (spin-polarised): from 4 s (28 atoms, 98 k-points, light settings) to 16 s (14 atoms, 9×9×9 k-mesh) on 16 vCPUs, summing to 99 s.", "PBE0 single point, 3 runs (spin-polarised): from 19 s to 2.2 min (both of those: 28 atoms, 32 k-points) on 16 vCPUs, summing to 3.0 min.", "PBEsol+U single point, 4 runs (spin-polarised): from 14 s (14 atoms, 3×3×3 k-mesh) to 19 s (28 atoms, 16 k-points) on 4 vCPUs (Intel Xeon), summing to 67 s.", "PBEsol+U search for the lowest filling of the orbitals, 2 runs (spin-polarised, light settings): 45 s (14 atoms, 3×3×3 k-mesh) and 68 s (28 atoms, 16 k-points) on 4 vCPUs (Intel Xeon).", "PBE0 single point, 2 runs (spin-polarised): 59 s (14 atoms, 4×4×4 k-mesh) and 1.9 min (28 atoms, 32 k-points) on 16 vCPUs (AMD EPYC).", "PBE0 relaxation, 2 runs (spin-polarised, 6 steps): 75 s (14 atoms, 4×4×4 k-mesh) and 83 s (28 atoms, 32 k-points) on 16 vCPUs (AMD EPYC).", "r²SCAN single point with band energies, 2 runs (28 atoms, 200 k-points, spin-polarised): 14 s (bands at 68 k-points) and 16 s (bands at 14 k-points) on 16 vCPUs (AMD EPYC).", "Together these used 3.7 vCPU-hours."]}}